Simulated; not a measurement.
{"formula": "Sc4Ti2Sn3C3", "space_group": "C2/c", "property": "plasma frequency and Fermi velocity", "method": {"name": "r²SCAN", "program": "The DFT code and BoltzTraP2 26.3.1", "known_error": "In our tests on 28 metals, its plasma frequencies missed the measured ones by 13% in the median and were mostly too high, most of all in the magnets Fe and FeSn, at 1.7 and 2.6 times the measured."}, "notes": ["BoltzTraP2 interpolated the bands from 9181 irreducible k-points. The sums over the Fermi surface are at 300 K, without spin–orbit coupling. The plasma frequency is Drude's, unscreened. All electrons are taken to have one mean free path λ, which isn't calculated. Correlations that make electrons heavier are left out.", "The remaining notes are on the crystal's structure and ground state.", "r²SCAN puts grey tin, the reference for Sn, about 0.1 eV per atom too far below white tin, the metal (against the real difference in Mehl et al., arXiv:2010.07168). So a metal's formation energy can be about 0.1 eV too high for each Sn atom, as our fit to measured intermetallics also finds, with a wide scatter. That changes its energy above the hull only where elemental Sn is a competing phase."], "values": {"plasma_frequency_eV": 3.19, "rms_fermi_velocity_1e5_m_per_s": 4.51, "resistivity_times_mean_free_path_1e-16_ohm_m2": 24.5, "lowest_plasma_frequency_eV": 1.57, "highest_plasma_frequency_eV": 3.78, "resistivity_times_mean_free_path_along_best_axis_1e-16_ohm_m2": 18.0, "resistivity_times_mean_free_path_along_worst_axis_1e-16_ohm_m2": 85.0}, "structure": {"cell": {"a": 9.904, "b": 5.717, "c": 14.752, "beta": 103.02}, "sites": [["Sc", "8f", 0.1122, 0.078, 0.0855], ["Sc", "8f", 0.2186, 0.0859, 0.4145], ["Ti", "8f", 0.0608, 0.4141, 0.9254], ["Sn", "4e", 0, 0.897, 0.25], ["Sn", "8f", 0.1567, 0.4264, 0.2489], ["C", "4c", 0.25, 0.25, 0], ["C", "8f", 0.0773, 0.2679, 0.5]], "relaxed_in": "r²SCAN", "starting_structure": "a calculated one from the Open Quantum Materials Database"}, "ground_state": {"method": "r²SCAN", "program": "dft", "energy_above_hull_meV_per_atom": 29, "magnetic_order": "none"}, "notes_on_the_results": {"notes": ["The plasma frequency is 3.78 eV along b, 3.71 along a and 1.57 normal to the ab plane, with a root mean square of 3.19. On their own k-mesh, these sums have 0.32 states per eV and atom at the Fermi level.", "The resistivity times λ is 18.0 × 10⁻¹⁶ Ω m² along b, 18.1 along a and 85.0 normal to the ab plane, with a harmonic mean of 24.5."]}, "run_times": {"this_property": ["r²SCAN single point with band energies, 21 runs (24 atoms, 120 k-points): from 16 s (bands at 57 k-points) to 7.0 min (bands at 1,116 k-points) on 16 vCPUs, summing to 45 min.", "BoltzTraP2, band interpolation and Boltzmann transport, 5 runs (24 atoms, 9 bands): from 4 s (57 irreducible k-points) to 43 s (2,913 irreducible k-points) on 4 vCPUs (AMD EPYC), summing to 67 s.", "BoltzTraP2, band interpolation and Boltzmann transport (24 atoms, 9 bands, 9,181 irreducible k-points): 4.0 min on 32 vCPUs (AMD EPYC).", "Together these used 14 vCPU-hours."]}}